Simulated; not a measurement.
{"formula": "SrMn2(PO4)2", "space_group": "P-1", "property": "Bader charges", "method": {"name": "r²SCAN+U (U = 1.7 eV on Mn), with Bader's analysis of the density", "program": "our DFT code", "known_error": "In our tests on over 100 crystals, our DFT code's and VASP's mean charges of an element differed by 0.01 e in the median, and by about 0.3 e at most, in perchlorates, where our DFT code's match a calculation with all the electrons."}, "notes": ["A Bader charge is not an oxidation state: in a salt it's usually smaller, and in an alloy it also counts how the atoms share the space.", "Our own script averages the atoms' charges, and gives any maximum of the density on a bond between two like atoms of a non-metal or metalloid to those atoms.", "The remaining notes are on the crystal's structure and ground state.", "In our tests on oxides of divalent Mn or Ni, the gap in r²SCAN with a U was mostly too narrow, by up to 1.8 eV.", "r²SCAN+U can choose the wrong magnetic order, or give one to a crystal that really has none."], "structure": {"cell": {"a": 8.863, "b": 9.179, "c": 9.051, "alpha": 69.04, "beta": 89.92, "gamma": 89.34}, "sites": [["Sr", "2i", 0.2405, 0.198, 0.3172], ["Sr", "2i", 0.2637, 0.6141, 0.8951], ["Mn", "2i", 0.1042, 0.7423, 0.483], ["Mn", "2i", 0.216, 0.9006, 0.1138], ["Mn", "2i", 0.2635, 0.383, 0.6225], ["Mn", "2i", 0.424, 0.0083, 0.7459], ["P", "2i", 0.074, 0.5315, 0.2721], ["P", "2i", 0.0802, 0.9529, 0.7318], ["P", "2i", 0.4269, 0.2186, 0.9656], ["P", "2i", 0.4383, 0.7466, 0.5502], ["O", "2i", 0.0655, 0.8087, 0.6823], ["O", "2i", 0.0763, 0.9632, 0.2981], ["O", "2i", 0.0931, 0.3985, 0.4397], ["O", "2i", 0.0949, 0.4389, 0.7641], ["O", "2i", 0.1165, 0.8931, 0.9084], ["O", "2i", 0.1533, 0.4749, 0.1529], ["O", "2i", 0.1502, 0.6795, 0.2805], ["O", "2i", 0.2018, 0.0629, 0.6314], ["O", "2i", 0.3116, 0.6234, 0.5903], ["O", "2i", 0.3278, 0.1064, 0.0988], ["O", "2i", 0.3809, 0.2073, 0.8057], ["O", "2i", 0.3907, 0.8852, 0.402], ["O", "2i", 0.4151, 0.383, 0.9633], ["O", "2i", 0.4077, 0.8426, 0.9938], ["O", "2i", 0.4089, 0.3229, 0.469], ["O", "2i", 0.4532, 0.7999, 0.6936]], "relaxed_in": "r²SCAN+U (U = 1.7 eV on Mn)", "starting_structure": "a calculated one from the Materials Project"}, "values": {"mean_charges_e": {"Sr": 1.7, "Mn": 1.59, "P": 3.87, "O": -1.58}, "mean_basin_volumes_Å3": {"Sr": 17.1, "Mn": 11.0, "P": 2.8, "O": 15.6}}, "ground_state": {"method": "r²SCAN+U", "program": "our DFT code", "energy_above_hull_meV_per_atom": 0, "magnetic_order": "ferrimagnetic"}, "notes_on_the_results": {"notes": ["The remaining notes are on the crystal's structure and ground state.", "Its opposed Mn moments are equal, as in an antiferromagnet, and it counts as ferrimagnetic only because no symmetry relates their sites."]}, "run_times": {"this_property": ["Our DFT code, r²SCAN+U single point with Bader charges (52 atoms, 64 k-points, spin-polarised): 2.9 min on 16 vCPUs (AMD EPYC)."]}}